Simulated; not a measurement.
{"material": "amorphous Al₅₇Si₃₁Mg₁₂ oxide", "family": "silicate glasses and oxynitrides", "design": {"base": "Al", "second": "Si", "second_percent": 31, "third": "Mg", "third_percent": 12, "fourth": null, "fourth_percent": 0, "nitrogen": 0}, "nominal_atomic_percent": {"Al": 21.97, "Mg": 4.62, "O": 61.46, "Si": 11.95}, "method": "The learned potential PET-MAD-S 1.6 cooled 6 melts of about 100 atoms (starting temperature 3900 to 4000 K) at 85 to 88 K/ps, with its pressure corrected to DFT's, to 45% of their starting temperature, and then to 300 K in a few ps. r²SCAN+rVV10 then relaxed each glass's atoms and volume at 0 K. Springs kept the hot anions from pairing. So fast a quench leaves more disorder than a real glass has, and the composition may really crystallise or unmix. VASP then calculated the cells in r²SCAN+rVV10 at one k-point, without spin. A cell counts as relaxed if no force is over 0.15 eV/Å. A learned potential proposes how the ions follow a strain or a field, and directions in which it slides are pinned. That can leave one cell's modulus a fifth too high. The moduli are Voigt's averages, an upper bound. Neighbours are counted within 1.32 times the cation's usual distance to its three nearest anions, and their means are over the cations. The mean bond length averages each kind of bond's median. The formation energy is from the elements' crystals and molecules, whose runs had their own cutoff and k-meshes, with no correction. The electrons' responses are plain r²SCAN's. The spectrum is of independent electrons on a finer mesh, with the empty bands raised by HSE06's shift. Tauc's line is fitted where α is 30,000 to 200,000 per cm, and no gap is given where it ends well below the cells' lowest transitions. The index is at 633 nm, from ε∞ in a finite field, with that spectrum's dispersion.", "check_against_measurements": {"summary": "Against measurements on dense films and bulk glasses of oxides and oxynitrides, this method's mean error, and its root-mean-square error in a change, were: density 1% low and 5% (45 cases); Young's modulus 18% low and 21% (29 cases); index 1% high and 3% (34 cases); dielectric constant κ 3% low and 37% (76 cases); Tauc gap 13% low and 23% (31 cases, and 1 with no value). Over amorphous materials of all sorts, they were 1% high and 2% for 50 bond lengths, and 1% high and 13% for 53 coordination numbers. No formation energy or thermal conductivity was compared.", "properties": {"density": {"bar": "met", "least_change_taken_as_resolved": "12%"}, "Young's modulus": {"bar": "missed, with an error in a change of 21% (23% among films), against a bar of 11% and 64% for predicting no change", "least_change_taken_as_resolved": "26%"}, "refractive index": {"bar": "missed, with an error in a change of 4.1% among films, against a bar of 3.5% and 19% for predicting no change", "least_change_taken_as_resolved": "7%"}, "dielectric constant κ": {"bar": "missed, with an error in a change of 37% (45% among films), against a bar of 15% and 90% for predicting no change", "least_change_taken_as_resolved": "57%"}, "Tauc gap": {"bar": "missed, with an error in a change of 23%, against a bar of 9% and 39% for predicting no change", "least_change_taken_as_resolved": "26%"}, "mean bond length": {"bar": "missed, with an error in a change of 2.7% among films, against a bar of 2% and 22% for predicting no change", "least_change_taken_as_resolved": "4%"}, "mean coordination number": {"bar": "missed, with an error in a change of 13% (15% among films), against a bar of 10% and 69% for predicting no change", "least_change_taken_as_resolved": "17%"}}}, "density_g_per_cm3": {"mean": 2.816, "standard_error": 0.037, "cells": 6}, "youngs_modulus_gpa": {"mean": 112.213, "standard_error": 4.184, "cells": 6}, "refractive_index": {"mean": 1.602, "standard_error": 0.011, "cells": 4}, "static_dielectric_constant": {"mean": 6.664, "standard_error": 0.244, "cells": 4}, "tauc_gap_ev": {"mean": 5.855, "standard_error": 0.074, "cells": 4}, "mean_coordination": {"mean": 4.345, "standard_error": 0.034, "cells": 6}, "mean_bond_length_angstrom": {"mean": 1.781, "standard_error": 0.003, "cells": 6}, "formation_energy_ev_per_atom": {"mean": -3.094, "standard_error": 0.01, "cells": 6}, "reuss_lower_bound_on_youngs_modulus_gpa": 100.886, "neighbours": {"Al": {"O": {"number": 4.371, "median_distance_angstrom": 1.791}}, "Mg": {"O": {"number": 4.964, "median_distance_angstrom": 2.059}}, "O": {"Al": {"number": 1.559, "median_distance_angstrom": 1.791}, "Mg": {"number": 0.376, "median_distance_angstrom": 2.059}, "Si": {"number": 0.789, "median_distance_angstrom": 1.63}}, "Si": {"O": {"number": 4.056, "median_distance_angstrom": 1.63}}}, "spectrum": {"note": "Near and below the gap it includes the defect states that so fast a quench leaves.", "photon_energy_ev": [4.9, 5.4, 5.9, 6.4, 6.9, 7.4, 7.9, 8.4, 8.9], "epsilon_2": [0.0, 0.001, 0.011, 0.055, 0.16, 0.293, 0.507, 0.672, 0.899]}, "notes_on_the_results": {"remarks": ["HSE06's highest filled and lowest empty levels at Γ, which may be a defect's, lie 5.24, 5.75, 5.93, 5.48 eV apart in the cells. It puts the six levels on each side of the gap 1.14 eV further apart, on average, than r²SCAN does.", "Tauc's line is fitted to the cells' mean r²SCAN spectrum of independent electrons, raised by that much, where α is 30,000 to 200,000 cm⁻¹. α first reaches 10,000 cm⁻¹ at 6.40 eV and 100,000 cm⁻¹ at 7.85 eV.", "The cells' own indices are 1.573, 1.619, 1.600, 1.618, and those cells' mean density is 2.816 g/cm³."]}, "run_times": ["melt and quench on the learned potential PET-MAD-S 1.6 (with VASP's single points, to correct its pressure), 6 runs (99 to 101 atoms): 5,948 to 7,640 s each on 4 vCPUs (AMD EPYC).", "r²SCAN+rVV10 relaxation in VASP, 6 runs (99 to 101 atoms): 279 to 1,954 s each on 16 vCPUs (AMD EPYC, Intel Xeon).", "r²SCAN response to a field in VASP, 4 runs (99 to 101 atoms): 771 to 1,138 s each on 16 vCPUs (AMD EPYC, Intel Xeon).", "r²SCAN+rVV10 force constants in VASP, 4 runs (99 to 101 atoms): 491 to 721 s each on 16 vCPUs (AMD EPYC).", "r²SCAN+rVV10 elastic constants in VASP, 6 runs (99 to 101 atoms): 692 to 855 s each on 16 vCPUs (AMD EPYC, Intel Xeon).", "HSE06 levels in VASP, 4 runs (99 to 101 atoms): 109 to 119 s each on 16 vCPUs (AMD EPYC).", "r²SCAN optical spectrum in VASP, 4 runs (99 to 101 atoms): 371 to 500 s each on 16 vCPUs (AMD EPYC)."]}